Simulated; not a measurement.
{"formula": "C6H17AsN2O5", "space_group": "P-1", "property": "electric field gradients and quadrupole couplings", "method": {"name": "r²SCAN+rVV10", "program": "dft", "known_error": "In our tests on 74 crystals, 83 quadrupole couplings of various elements lay typically 10% from the measured ones, and within 25% four times in five, though small ones can be far off."}, "notes": ["The gradients are for atoms at rest. Vzz is the tensor's principal value of largest size. A coupling is the size of eQVzz/h, for the isotope's tabulated quadrupole moment Q (Stone, IAEA, INDC(NDS)-0833, 2021). A site's number counts its element's sites in the structure's order.", "Our tests had no ²H, and no ¹⁴N in a molecule. Where water or a CH₃, NH₃ or NH₄ group turns, a measured coupling is an average, and can be far smaller.", "The remaining notes are on the crystal's structure and ground state.", "In a crystal of molecules, the gap in r²SCAN+rVV10 was typically 35 to 45% narrower than by G₀W₀ in our tests."], "caution": "Some of these results are doubtful; see the notes after them.", "structure": {"cell": {"a": 6.801, "b": 8.844, "c": 9.202, "alpha": 91.27, "beta": 103.34, "gamma": 111.56}, "sites": [["C", "2i", 0.0234, 0.1035, 0.1607], ["C", "2i", 0.0265, 0.6415, 0.8498], ["C", "2i", 0.0653, 0.3928, 0.3224], ["C", "2i", 0.0842, 0.1229, 0.3339], ["C", "2i", 0.2573, 0.8436, 0.6634], ["C", "2i", 0.3235, 0.8897, 0.8353], ["H", "2i", 0.0061, 0.4757, 0.3711], ["H", "2i", 0.0159, 0.0061, 0.3769], ["H", "2i", 0.0371, 0.2584, 0.5054], ["H", "2i", 0.0543, 0.0258, 0.8827], ["H", "2i", 0.105, 0.4102, 0.0946], ["H", "2i", 0.1488, 0.5885, 0.8872], ["H", "2i", 0.1164, 0.7846, 0.2407], ["H", "2i", 0.1677, 0.1598, 0.1184], ["H", "2i", 0.2099, 0.8344, 0.0971], ["H", "2i", 0.2435, 0.4415, 0.356], ["H", "2i", 0.2599, 0.1778, 0.3842], ["H", "2i", 0.3101, 0.9504, 0.6035], ["H", "2i", 0.3184, 0.7536, 0.6303], ["H", "2i", 0.3866, 0.0219, 0.8636], ["H", "2i", 0.4484, 0.845, 0.8893], ["H", "2i", 0.4178, 0.7646, 0.2787], ["H", "2i", 0.4664, 0.3874, 0.1027], ["As", "2i", 0.3505, 0.3528, 0.7768], ["O", "2i", 0.0919, 0.3019, 0.6785], ["O", "2i", 0.2523, 0.8386, 0.2089], ["O", "2i", 0.3844, 0.29, 0.9455], ["O", "2i", 0.4661, 0.2742, 0.6616], ["O", "2i", 0.4825, 0.5632, 0.7877], ["N", "2i", 0.0132, 0.7662, 0.6144], ["N", "2i", 0.1323, 0.8188, 0.8974]], "relaxed_in": "r²SCAN+rVV10", "starting_structure": "a measured one from the Crystallography Open Database"}, "values": {"sites": {"C1": {"Vzz_1e21_V_per_m2": 2.5, "asymmetry": 0.76}, "C2": {"Vzz_1e21_V_per_m2": 2.23, "asymmetry": 0.71}, "C3": {"Vzz_1e21_V_per_m2": 3.68, "asymmetry": 0.36}, "C4": {"Vzz_1e21_V_per_m2": 3.59, "asymmetry": 0.24}, "C5": {"Vzz_1e21_V_per_m2": 3.59, "asymmetry": 0.25}, "C6": {"Vzz_1e21_V_per_m2": 2.57, "asymmetry": 0.78}, "H1": {"Vzz_1e21_V_per_m2": 2.65, "asymmetry": 0.06, "isotope": "2H", "quadrupole_coupling_size_MHz": 0.183, "highest_NQR_line_MHz": 0.14}, "H2": {"Vzz_1e21_V_per_m2": 2.69, "asymmetry": 0.05, "isotope": "2H", "quadrupole_coupling_size_MHz": 0.186, "highest_NQR_line_MHz": 0.142}, "H3": {"Vzz_1e21_V_per_m2": 1.59, "asymmetry": 0.03, "isotope": "2H", "quadrupole_coupling_size_MHz": 0.11, "highest_NQR_line_MHz": 0.083}, "H4": {"Vzz_1e21_V_per_m2": 2.68, "asymmetry": 0.03, "isotope": "2H", "quadrupole_coupling_size_MHz": 0.185, "highest_NQR_line_MHz": 0.14}, "H5": {"Vzz_1e21_V_per_m2": 2.72, "asymmetry": 0.04, "isotope": "2H", "quadrupole_coupling_size_MHz": 0.188, "highest_NQR_line_MHz": 0.143}, "H6": {"Vzz_1e21_V_per_m2": 2.72, "asymmetry": 0.04, "isotope": "2H", "quadrupole_coupling_size_MHz": 0.188, "highest_NQR_line_MHz": 0.143}, "H7": {"Vzz_1e21_V_per_m2": 3.14, "asymmetry": 0.13, "isotope": "2H", "quadrupole_coupling_size_MHz": 0.217, "highest_NQR_line_MHz": 0.169}, "H8": {"Vzz_1e21_V_per_m2": 2.68, "asymmetry": 0.04, "isotope": "2H", "quadrupole_coupling_size_MHz": 0.185, "highest_NQR_line_MHz": 0.141}, "H9": {"Vzz_1e21_V_per_m2": 2.77, "asymmetry": 0.14, "isotope": "2H", "quadrupole_coupling_size_MHz": 0.191, "highest_NQR_line_MHz": 0.15}, "H10": {"Vzz_1e21_V_per_m2": 2.66, "asymmetry": 0.07, "isotope": "2H", "quadrupole_coupling_size_MHz": 0.184, "highest_NQR_line_MHz": 0.141}, "H11": {"Vzz_1e21_V_per_m2": 2.69, "asymmetry": 0.07, "isotope": "2H", "quadrupole_coupling_size_MHz": 0.186, "highest_NQR_line_MHz": 0.143}, "H12": {"Vzz_1e21_V_per_m2": 2.68, "asymmetry": 0.06, "isotope": "2H", "quadrupole_coupling_size_MHz": 0.185, "highest_NQR_line_MHz": 0.142}, "H13": {"Vzz_1e21_V_per_m2": 2.66, "asymmetry": 0.08, "isotope": "2H", "quadrupole_coupling_size_MHz": 0.184, "highest_NQR_line_MHz": 0.141}, "H14": {"Vzz_1e21_V_per_m2": 2.66, "asymmetry": 0.03, "isotope": "2H", "quadrupole_coupling_size_MHz": 0.184, "highest_NQR_line_MHz": 0.14}, "H15": {"Vzz_1e21_V_per_m2": 2.66, "asymmetry": 0.04, "isotope": "2H", "quadrupole_coupling_size_MHz": 0.184, "highest_NQR_line_MHz": 0.14}, "H16": {"Vzz_1e21_V_per_m2": 2.03, "asymmetry": 0.17, "isotope": "2H", "quadrupole_coupling_size_MHz": 0.14, "highest_NQR_line_MHz": 0.111}, "H17": {"Vzz_1e21_V_per_m2": 2.25, "asymmetry": 0.18, "isotope": "2H", "quadrupole_coupling_size_MHz": 0.155, "highest_NQR_line_MHz": 0.123}, "As": {"Vzz_1e21_V_per_m2": -8.05, "asymmetry": 0.47, "Vzz_axis": "at 35° to its shortest bond (to O)", "isotope": "75As", "quadrupole_coupling_size_MHz": 60.5, "highest_NQR_line_MHz": 31.4}, "O1": {"Vzz_1e21_V_per_m2": 12.8, "asymmetry": 0.24, "isotope": "17O", "quadrupole_coupling_size_MHz": 7.94, "highest_NQR_line_MHz": 2.36}, "O2": {"Vzz_1e21_V_per_m2": -11.8, "asymmetry": 0.82, "isotope": "17O", "quadrupole_coupling_size_MHz": 7.3, "highest_NQR_line_MHz": 1.99}, "O3": {"Vzz_1e21_V_per_m2": 13.7, "asymmetry": 0.12, "isotope": "17O", "quadrupole_coupling_size_MHz": 8.45, "highest_NQR_line_MHz": 2.53}, "O4": {"Vzz_1e21_V_per_m2": 12.1, "asymmetry": 0.9, "isotope": "17O", "quadrupole_coupling_size_MHz": 7.48, "highest_NQR_line_MHz": 2.01}, "O5": {"Vzz_1e21_V_per_m2": 12.0, "asymmetry": 0.99, "isotope": "17O", "quadrupole_coupling_size_MHz": 7.4, "highest_NQR_line_MHz": 1.96}, "N1": {"Vzz_1e21_V_per_m2": -3.52, "asymmetry": 0.04, "isotope": "14N", "quadrupole_coupling_size_MHz": 1.74, "highest_NQR_line_MHz": 1.32}, "N2": {"Vzz_1e21_V_per_m2": -9.66, "asymmetry": 0.03, "isotope": "14N", "quadrupole_coupling_size_MHz": 4.78, "highest_NQR_line_MHz": 3.62}}}, "ground_state": {"method": "r²SCAN+rVV10", "program": "dft", "energy_above_hull_meV_per_atom": 143, "magnetic_order": "none"}, "notes_on_the_results": {"notes": ["By Löwdin's projections, As's p orbital along the axis of Vzz holds 0.65 electrons, and the two across it 0.67 each on average. These counts move charge from anions to cations, so they compare only between sites with like neighbours, and to about 0.03 electron. In our tests an imbalance of under 0.2 electron followed the gradient poorly.", "Where the asymmetry is near 1, Vzz's sign and axis say little."]}, "run_times": {"this_property": ["r²SCAN+rVV10 single point with electric field gradients (62 atoms, 90 k-points): 16 s on 16 vCPUs (AMD EPYC).", "r²SCAN+rVV10 single point (62 atoms, 90 k-points): 21 s on 16 vCPUs (AMD EPYC).", "Together these used 9.9 vCPU-minutes."]}}